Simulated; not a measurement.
{"formula": "YPdAs", "space_group": "P6_3mc", "property": "plasma frequency and Fermi velocity", "method": {"name": "r²SCAN", "program": "The DFT code and BoltzTraP2 26.3.1", "known_error": "In our tests on 28 metals, its plasma frequencies missed the measured ones by 13% in the median and were mostly too high, most of all in the magnets Fe and FeSn, at 1.7 and 2.6 times the measured."}, "notes": ["BoltzTraP2 interpolated the bands from 336 irreducible k-points. The sums over the Fermi surface are at 300 K, without spin–orbit coupling. The plasma frequency is Drude's, unscreened. All electrons are taken to have one mean free path λ, which isn't calculated. Correlations that make electrons heavier are left out."], "caution": "Some of these results are doubtful; see the notes after them.", "structure": {"cell": {"a": 4.308, "c": 7.436}, "sites": [["Y", "2a", 0, 0, 0], ["Pd", "2b", "1/3", "2/3", 0.2267], ["As", "2b", "1/3", "2/3", 0.7737]], "relaxed_in": "r²SCAN", "starting_structure": "a calculated one from the Open Quantum Materials Database"}, "values": {"plasma_frequency_eV": 1.02, "rms_fermi_velocity_1e5_m_per_s": 2.59, "resistivity_times_mean_free_path_1e-16_ohm_m2": 173, "lowest_plasma_frequency_eV": 0.71, "highest_plasma_frequency_eV": 1.15, "resistivity_times_mean_free_path_along_best_axis_1e-16_ohm_m2": 153, "resistivity_times_mean_free_path_along_worst_axis_1e-16_ohm_m2": 233}, "ground_state": {"method": "r²SCAN", "program": "dft", "energy_above_hull_meV_per_atom": 17, "magnetic_order": "none"}, "notes_on_the_results": {"notes": ["The plasma frequency is 1.15 eV in the ab plane and 0.71 along c, with a root mean square of 1.02. On their own k-mesh, these sums have 0.12 states per eV and atom at the Fermi level.", "The resistivity times λ is 153 × 10⁻¹⁶ Ω m² in the ab plane and 233 along c, with a harmonic mean of 173.", "In this method it has few carriers, whose number rests on a slight overlap of the bands, so these figures are only rough.", "The remaining notes are on the crystal's structure and ground state.", "Another structure of this formula, one built by analogy with a form of TbPdAs, in space group Pnma, lies 17 meV per atom below the crystal."]}, "run_times": {"this_property": ["r²SCAN single point with band energies, 2 runs (6 atoms, 486 k-points): 25 s (bands at 64 k-points) and 36 s (bands at 135 k-points) on 4 vCPUs (Intel Xeon).", "r²SCAN single point with band energies, 3 runs (6 atoms, 486 k-points): from 8 s (bands at 336 k-points) to 18 s (bands at 320 k-points) on 16 vCPUs, summing to 34 s.", "BoltzTraP2, band interpolation and Boltzmann transport, 3 runs (6 atoms, 4 bands): from 3 s (64 irreducible k-points) to 4 s (336 irreducible k-points) on 4 vCPUs (AMD EPYC), summing to 10 s.", "Together these used 14 vCPU-minutes."]}}